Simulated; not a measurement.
{"formula": "SnSe", "space_group": "Pnma", "property": "the elastic constants, and the bulk, shear and Young's moduli", "method": {"name": "small strains, starting from the crystal as relaxed in optB86b-vdW", "program": "VASP 6.6.1", "run_in": "optB86b-vdW", "as_run": ["VASP strained the relaxed crystal, in optB86b-vdW."], "by_quantity": ["bulk modulus: optB86b-vdW, Hill's mean"], "in_general": "The cell is strained slightly along each independent direction, its atoms are relaxed, and the elastic constants are read from the stresses, in the ground state's own method and magnetic order. The moduli are Hill's means for a dense polycrystal at 0 K. They say how a perfect crystal gives at first, and nothing of when it yields or breaks. Our DFT code, VASP or ABINIT gives the forces and stresses, and our own scripts fit the constants to them. Outside our DFT code they also relax the atoms, and they correct VASP's stress for its cutoff."}, "notes": ["VASP strained the relaxed crystal, in optB86b-vdW."], "values": {"bulk_modulus_in_GPa": 32, "shear_modulus_in_GPa": 20, "Young's_modulus_in_GPa": 49}, "structure": {"cell": {"a": 11.59, "b": 4.187, "c": 4.455}, "sites": [["Sn", "4c", 0.1186, 0.25, 0.1043], ["Se", "4c", 0.3562, 0.25, 0.024]], "relaxed_in": "optB86b-vdW", "starting_structure": "a calculated one from the Materials Project"}, "notes_on_the_results": {"notes": ["Elastic constants in GPa (atoms relaxed under strains of about 1%, x along a and y in the plane of a and b): C₁₁ = 63.9, C₁₂ = 11.9, C₁₃ = 15.1, C₂₂ = 73.2, C₂₃ = 33.3, C₃₃ = 39.7, C₄₄ = 38.3, C₅₅ = 18.5, C₆₆ = 15.3.", "A polycrystal, by Hill's mean: bulk modulus 31.9 GPa, shear modulus 19.7 GPa, Young's modulus 49.1 GPa, Poisson's ratio 0.24."]}, "run_times": {"this_calculation": ["The learned potential PET-OMat, finite-difference Hessian to precondition DFT's relaxation, 7 runs (8 atoms): 10 to 11 s each on 4 vCPUs (AMD EPYC), summing to 72 s.", "VASP, optB86b-vdW relaxation in a fixed cell for the elastic constants, 7 runs (8 atoms, 240 k-points): from 3.0 min (2 steps) to 6.1 min (3 steps) on 16 vCPUs, summing to 31 min.", "VASP, optB86b-vdW single point for the elastic constants (8 atoms, 240 k-points): 72 s on 16 vCPUs (AMD EPYC).", "Together these used 8.8 vCPU-hours."]}}